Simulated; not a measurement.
{"material": "In₀.₃₁₂₅Ga₀.₆₈₇₅As₀.₁₈₇₅Sb₀.₈₁₂₅/Zn₀.₃₁₂₅Cd₀.₆₈₇₅Se on GaSb(110)", "family": "junctions between semiconductors of different families", "design": {"substrate": "GaSb", "face": "110", "first": "In0.3125Ga0.6875As0.1875Sb0.8125", "second": "Zn0.3125Cd0.6875Se"}, "junction": "In₀.₃₁₂₅Ga₀.₆₈₇₅As₀.₁₈₇₅Sb₀.₈₁₂₅/Zn₀.₃₁₂₅Cd₀.₆₈₇₅Se on GaSb(110)", "substrate": "GaSb", "face": "110", "method": "VASP. Each layer is strained to the substrate's lattice and relaxed in r²SCAN+rVV10. Its band edges are HSE06's, plus the shift that spin–orbit coupling gives the valence edge in r²SCAN. A superlattice of the two, relaxed in r²SCAN, lines them up. An alloy's conduction edge is the centre of its lowest unfolded valley. Its valence edge comes from the centre of its cell's three top levels, split again by the standard three-band formula, with its parents' calculated splitting under this strain and the cell's own strength of spin–orbit coupling.", "check_against_measurements": {"summary": "Against 14 measured junctions between families, the barrier for holes missed by 0.38 eV on average and by up to 0.75. Ten have germanium or its tin alloy as one side, six of them from one laboratory, and all ten steps came out too large in size. Only two join a III–V to a II–VI, and both came out about 0.2 eV too small. The other two, with silicon and copper chloride, came out 0.6 eV too small, and silicon-rich layers were left out of these rules after that was seen. Ten were measured on (001), where the offset depends on the interface's make-up, and all were calculated on (110). Barriers for electrons missed by 0.34 on average, their changes were no better than predicting none, and the gaps weren't scored.", "properties": {"barrier for holes": {"bar": "missed, with values 0.38 eV off on average against a bar of 0.34, though its error in a change is 0.17 where predicting no change has 0.49", "least_change_taken_as_resolved": "0.65 eV"}}, "failed": {"barrier for electrons": "an error in a change of 0.34 eV, against a bar of 0.17 and 0.33 for predicting no change"}}, "limits": "The atoms are at rest and the interfaces abrupt. Each layer is taken as coherent and uniform, whether or not it could be grown so. This method's gaps are mostly too small, by up to about 0.3 eV in cubic III–V compounds, 0.5 in cubic II–VI ones and 0.9 in ZnO, so it can close a narrow gap that is really open. Real interfaces between families mix and dope each other, which is left out. Against the centre of the top levels in cells of 256 atoms, in r²SCAN without spin–orbit coupling, an alloy's valence edge was mostly within 0.04 eV, but up to 0.12 too low in alloys of very unlike anions, whose highest, partly localised level lay up to 0.18 above it. The small cell also mixes the valleys, so the conduction edge can lie 0.3 eV above the cell's lowest level, and is then uncertain by about 0.1.", "definition": "A barrier is the step in energy that a carrier meets in passing from the first layer into the second, as the mean of the superlattice's two interfaces. For electrons it is the second layer's conduction edge less the first's, and for holes the first layer's valence edge less the second's.", "barriers_eV": {"HSE06": {"electrons": -0.338, "holes": 1.287}, "HSE06 with spin–orbit coupling": {"electrons": -0.338, "holes": 1.416}}, "alignment_as_calculated": "of type III (a broken gap), with electrons in the second layer and holes in the first, whose edges overlap by 0.03 eV (within the method's error of touching), though its smaller barrier is near enough to zero for the method's error to change the type", "first_layer": {"material": "In0.3125Ga0.6875As0.1875Sb0.8125", "cell": "one special quasirandom structure of 32 atoms", "unstrained_a_by_Vegards_law_A": 6.155, "mean_strain_in_plane_percent": -0.75, "strain_along_growth_axis_percent": 0.45, "mean_tensile_stress_in_plane_GPa": -0.9, "mean_bond_lengths_A": {"Ga–As": 2.496, "Ga–Sb": 2.645, "In–As": 2.64, "In–Sb": 2.777}, "band_gap_eV": {"HSE06": 0.508, "HSE06 with spin–orbit coupling": 0.31}, "HSE06_valleys_above_conduction_edge_eV": {"Γ": [0.0], "L": [0.55, 0.54, 0.44, 0.42], "Δ": [0.99, 0.98, 0.83], "X": [1.08, 1.05, 0.86]}, "splitting_of_top_two_valence_bands_from_its_parents_under_this_strain_eV": 0.059, "small_cells_own_highest_level_above_the_valence_edge_eV": 0.003, "structure_before_relaxing": {"cell_A": [[8.639, 0.0, 0.0], [0.0, 12.218, 0.0], [0.0, 0.0, 8.744]], "symbols": ["In", "Sb", "Ga", "Sb", "In", "Sb", "In", "Sb", "Ga", "Sb", "In", "Sb", "Ga", "Sb", "Ga", "Sb", "Ga", "Sb", "Ga", "Sb", "In", "As", "Ga", "Sb", "Ga", "Sb", "Ga", "Sb", "Ga", "As", "Ga", "As"], "positions_A": [[0.0, 0.0, 1.093], [0.0, 1.527, 3.279], [2.16, 3.054, 3.279], [2.16, 4.582, 1.093], [0.0, 0.0, 5.465], [0.0, 1.527, 7.651], [2.16, 3.054, 7.651], [2.16, 4.582, 5.465], [0.0, 6.109, 1.093], [0.0, 7.636, 3.279], [2.16, 9.164, 3.279], [2.16, 10.691, 1.093], [0.0, 6.109, 5.465], [0.0, 7.636, 7.651], [2.16, 9.164, 7.651], [2.16, 10.691, 5.465], [4.32, 0.0, 1.093], [4.32, 1.527, 3.279], [6.48, 3.054, 3.279], [6.48, 4.582, 1.093], [4.32, 0.0, 5.465], [4.32, 1.527, 7.651], [6.48, 3.054, 7.651], [6.48, 4.582, 5.465], [4.32, 6.109, 1.093], [4.32, 7.636, 3.279], [6.48, 9.164, 3.279], [6.48, 10.691, 1.093], [4.32, 6.109, 5.465], [4.32, 7.636, 7.651], [6.48, 9.164, 7.651], [6.48, 10.691, 5.465]]}, "structure_after_relaxing": {"cell_A": [[8.639, 0.0, 0.0], [0.0, 12.218, 0.0], [0.0, 0.0, 8.744]], "symbols": ["In", "Sb", "Ga", "Sb", "In", "Sb", "In", "Sb", "Ga", "Sb", "In", "Sb", "Ga", "Sb", "Ga", "Sb", "Ga", "Sb", "Ga", "Sb", "In", "As", "Ga", "Sb", "Ga", "Sb", "Ga", "Sb", "Ga", "As", "Ga", "As"], "positions_A": [[-0.028, -0.021, 1.09], [-0.009, 1.67, 3.303], [2.203, 3.149, 3.277], [2.184, 4.71, 1.139], [-0.142, -0.115, 5.471], [-0.116, 1.6, 7.626], [2.278, 3.018, 7.658], [2.197, 4.676, 5.423], [-0.053, 6.124, 1.074], [-0.117, 7.581, 3.289], [2.185, 9.14, 3.247], [2.297, 10.698, 0.952], [-0.041, 6.086, 5.489], [-0.004, 7.632, 7.647], [2.282, 9.021, 7.657], [2.19, 10.611, 5.583], [4.385, 0.083, 0.998], [4.337, 1.579, 3.2], [6.442, 3.161, 3.265], [6.442, 4.605, 1.046], [4.445, 0.007, 5.545], [4.45, 1.514, 7.725], [6.368, 3.048, 7.671], [6.419, 4.579, 5.515], [4.362, 6.216, 0.987], [4.421, 7.544, 3.293], [6.431, 9.182, 3.369], [6.371, 10.573, 1.087], [4.34, 6.193, 5.57], [4.344, 7.617, 7.634], [6.382, 9.087, 7.58], [6.426, 10.484, 5.488]]}}, "second_layer": {"material": "Zn0.3125Cd0.6875Se", "cell": "one special quasirandom structure of 32 atoms", "unstrained_a_by_Vegards_law_A": 5.969, "mean_strain_in_plane_percent": 2.35, "strain_along_growth_axis_percent": -2.24, "mean_tensile_stress_in_plane_GPa": 2.1, "mean_bond_lengths_A": {"Cd–Se": 2.661, "Zn–Se": 2.497}, "band_gap_eV": {"HSE06": 1.457, "HSE06 with spin–orbit coupling": 1.389}, "HSE06_valleys_above_conduction_edge_eV": {"Γ": [0.0], "L": [1.61, 1.6, 1.86, 1.87], "X": [2.34, 2.34, 2.21], "Δ": [2.44, 2.44, 2.33]}, "splitting_of_top_two_valence_bands_from_its_parents_under_this_strain_eV": 0.169, "small_cells_own_highest_level_above_the_valence_edge_eV": 0.005, "structure_before_relaxing": {"cell_A": [[8.639, 0.0, 0.0], [0.0, 12.218, 0.0], [0.0, 0.0, 8.325]], "symbols": ["Zn", "Se", "Cd", "Se", "Zn", "Se", "Zn", "Se", "Cd", "Se", "Zn", "Se", "Cd", "Se", "Cd", "Se", "Zn", "Se", "Cd", "Se", "Cd", "Se", "Cd", "Se", "Cd", "Se", "Cd", "Se", "Cd", "Se", "Cd", "Se"], "positions_A": [[0.0, 0.0, 1.041], [0.0, 1.527, 3.122], [2.16, 3.054, 3.122], [2.16, 4.582, 1.041], [0.0, 0.0, 5.203], [0.0, 1.527, 7.284], [2.16, 3.054, 7.284], [2.16, 4.582, 5.203], [0.0, 6.109, 1.041], [0.0, 7.636, 3.122], [2.16, 9.164, 3.122], [2.16, 10.691, 1.041], [0.0, 6.109, 5.203], [0.0, 7.636, 7.284], [2.16, 9.164, 7.284], [2.16, 10.691, 5.203], [4.32, 0.0, 1.041], [4.32, 1.527, 3.122], [6.48, 3.054, 3.122], [6.48, 4.582, 1.041], [4.32, 0.0, 5.203], [4.32, 1.527, 7.284], [6.48, 3.054, 7.284], [6.48, 4.582, 5.203], [4.32, 6.109, 1.041], [4.32, 7.636, 3.122], [6.48, 9.164, 3.122], [6.48, 10.691, 1.041], [4.32, 6.109, 5.203], [4.32, 7.636, 7.284], [6.48, 9.164, 7.284], [6.48, 10.691, 5.203]]}, "structure_after_relaxing": {"cell_A": [[8.639, 0.0, 0.0], [0.0, 12.218, 0.0], [0.0, 0.0, 8.253]], "symbols": ["Zn", "Se", "Cd", "Se", "Zn", "Se", "Zn", "Se", "Cd", "Se", "Zn", "Se", "Cd", "Se", "Cd", "Se", "Zn", "Se", "Cd", "Se", "Cd", "Se", "Cd", "Se", "Cd", "Se", "Cd", "Se", "Cd", "Se", "Cd", "Se"], "positions_A": [[0.035, -0.009, 1.016], [0.002, 1.342, 3.098], [2.136, 2.919, 3.089], [2.149, 4.462, 0.936], [0.038, -0.019, 5.174], [0.129, 1.427, 7.22], [2.151, 2.933, 7.245], [2.161, 4.437, 5.265], [0.039, 6.071, 1.052], [0.131, 7.784, 3.079], [2.145, 9.266, 3.065], [2.161, 10.832, 1.125], [0.046, 6.073, 5.131], [-0.002, 7.684, 7.225], [2.139, 9.235, 7.254], [2.039, 10.725, 5.063], [4.284, -0.004, 1.015], [4.322, 1.434, 2.997], [6.507, 2.923, 3.082], [6.476, 4.598, 1.041], [4.279, -0.056, 5.176], [4.204, 1.517, 7.317], [6.508, 2.916, 7.235], [6.478, 4.575, 5.148], [4.266, 6.091, 1.053], [4.194, 7.819, 3.094], [6.5, 9.235, 3.058], [6.476, 10.957, 1.014], [4.272, 6.083, 5.136], [4.316, 7.719, 7.219], [6.495, 9.233, 7.253], [6.599, 10.85, 5.168]]}}, "superlattice_before_relaxing": {"cell_A": [[8.639, 0.0, 0.0], [0.0, 12.218, 0.0], [0.0, 0.0, 33.993]], "symbols": ["In", "Sb", "Ga", "Sb", "In", "Sb", "In", "Sb", "Ga", "Sb", "In", "Sb", "Ga", "Sb", "Ga", "Sb", "Ga", "Sb", "Ga", "Sb", "In", "As", "Ga", "Sb", "Ga", "Sb", "Ga", "Sb", "Ga", "As", "Ga", "As", "In", "Sb", "Ga", "Sb", "In", "Sb", "In", "Sb", "Ga", "Sb", "In", "Sb", "Ga", "Sb", "Ga", "Sb", "Ga", "Sb", "Ga", "Sb", "In", "As", "Ga", "Sb", "Ga", "Sb", "Ga", "Sb", "Ga", "As", "Ga", "As", "Zn", "Se", "Cd", "Se", "Zn", "Se", "Zn", "Se", "Cd", "Se", "Zn", "Se", "Cd", "Se", "Cd", "Se", "Zn", "Se", "Cd", "Se", "Cd", "Se", "Cd", "Se", "Cd", "Se", "Cd", "Se", "Cd", "Se", "Cd", "Se", "Zn", "Se", "Cd", "Se", "Zn", "Se", "Zn", "Se", "Cd", "Se", "Zn", "Se", "Cd", "Se", "Cd", "Se", "Zn", "Se", "Cd", "Se", "Cd", "Se", "Cd", "Se", "Cd", "Se", "Cd", "Se", "Cd", "Se", "Cd", "Se"], "positions_A": [[8.612, 12.197, 1.09], [8.631, 1.67, 3.303], [2.203, 3.149, 3.277], [2.184, 4.71, 1.139], [8.497, 12.103, 5.471], [8.524, 1.6, 7.626], [2.278, 3.018, 7.658], [2.197, 4.676, 5.423], [8.586, 6.124, 1.074], [8.522, 7.581, 3.289], [2.185, 9.14, 3.247], [2.297, 10.698, 0.952], [8.598, 6.086, 5.489], [8.636, 7.632, 7.647], [2.282, 9.021, 7.657], [2.19, 10.611, 5.583], [4.385, 0.083, 0.998], [4.337, 1.579, 3.2], [6.442, 3.161, 3.265], [6.442, 4.605, 1.046], [4.445, 0.007, 5.545], [4.45, 1.514, 7.725], [6.368, 3.048, 7.671], [6.419, 4.579, 5.515], [4.362, 6.216, 0.987], [4.421, 7.544, 3.293], [6.431, 9.182, 3.369], [6.371, 10.573, 1.087], [4.34, 6.193, 5.57], [4.344, 7.617, 7.634], [6.382, 9.087, 7.58], [6.426, 10.484, 5.488], [8.612, 12.197, 9.834], [8.631, 1.67, 12.046], [2.203, 3.149, 12.02], [2.184, 4.71, 9.882], [8.497, 12.103, 14.215], [8.524, 1.6, 16.37], [2.278, 3.018, 16.402], [2.197, 4.676, 14.167], [8.586, 6.124, 9.817], [8.522, 7.581, 12.032], [2.185, 9.14, 11.991], [2.297, 10.698, 9.696], [8.598, 6.086, 14.233], [8.636, 7.632, 16.39], [2.282, 9.021, 16.4], [2.19, 10.611, 14.326], [4.385, 0.083, 9.741], [4.337, 1.579, 11.944], [6.442, 3.161, 12.009], [6.442, 4.605, 9.789], [4.445, 0.007, 14.289], [4.45, 1.514, 16.469], [6.368, 3.048, 16.414], [6.419, 4.579, 14.259], [4.362, 6.216, 9.73], [4.421, 7.544, 12.036], [6.431, 9.182, 12.113], [6.371, 10.573, 9.83], [4.34, 6.193, 14.313], [4.344, 7.617, 16.378], [6.382, 9.087, 16.324], [6.426, 10.484, 14.232], [0.035, 12.209, 18.503], [0.002, 1.342, 20.585], [2.136, 2.919, 20.576], [2.149, 4.462, 18.423], [0.038, 12.199, 22.661], [0.129, 1.427, 24.707], [2.151, 2.933, 24.732], [2.161, 4.437, 22.752], [0.039, 6.071, 18.539], [0.131, 7.784, 20.567], [2.145, 9.266, 20.552], [2.161, 10.832, 18.612], [0.046, 6.073, 22.619], [8.637, 7.684, 24.713], [2.139, 9.235, 24.741], [2.039, 10.725, 22.55], [4.284, 12.214, 18.502], [4.322, 1.434, 20.484], [6.507, 2.923, 20.569], [6.476, 4.598, 18.528], [4.279, 12.162, 22.663], [4.204, 1.517, 24.804], [6.508, 2.916, 24.722], [6.478, 4.575, 22.635], [4.266, 6.091, 18.54], [4.194, 7.819, 20.581], [6.5, 9.235, 20.545], [6.476, 10.957, 18.501], [4.272, 6.083, 22.623], [4.316, 7.719, 24.706], [6.495, 9.233, 24.74], [6.599, 10.85, 22.656], [0.035, 12.209, 26.756], [0.002, 1.342, 28.837], [2.136, 2.919, 28.829], [2.149, 4.462, 26.675], [0.038, 12.199, 30.913], [0.129, 1.427, 32.96], [2.151, 2.933, 32.985], [2.161, 4.437, 31.005], [0.039, 6.071, 26.791], [0.131, 7.784, 28.819], [2.145, 9.266, 28.805], [2.161, 10.832, 26.865], [0.046, 6.073, 30.871], [8.637, 7.684, 32.965], [2.139, 9.235, 32.994], [2.039, 10.725, 30.803], [4.284, 12.214, 26.755], [4.322, 1.434, 28.737], [6.507, 2.923, 28.822], [6.476, 4.598, 26.781], [4.279, 12.162, 30.916], [4.204, 1.517, 33.057], [6.508, 2.916, 32.975], [6.478, 4.575, 30.888], [4.266, 6.091, 26.792], [4.194, 7.819, 28.834], [6.5, 9.235, 28.798], [6.476, 10.957, 26.753], [4.272, 6.083, 30.876], [4.316, 7.719, 32.959], [6.495, 9.233, 32.993], [6.599, 10.85, 30.908]]}, "superlattice_after_relaxing": {"cell_A": [[8.639, 0.0, 0.0], [0.0, 12.218, 0.0], [0.0, 0.0, 33.993]], "symbols": ["In", "Sb", "Ga", "Sb", "In", "Sb", "In", "Sb", "Ga", "Sb", "In", "Sb", "Ga", "Sb", "Ga", "Sb", "Ga", "Sb", "Ga", "Sb", "In", "As", "Ga", "Sb", "Ga", "Sb", "Ga", "Sb", "Ga", "As", "Ga", "As", "In", "Sb", "Ga", "Sb", "In", "Sb", "In", "Sb", "Ga", "Sb", "In", "Sb", "Ga", "Sb", "Ga", "Sb", "Ga", "Sb", "Ga", "Sb", "In", "As", "Ga", "Sb", "Ga", "Sb", "Ga", "Sb", "Ga", "As", "Ga", "As", "Zn", "Se", "Cd", "Se", "Zn", "Se", "Zn", "Se", "Cd", "Se", "Zn", "Se", "Cd", "Se", "Cd", "Se", "Zn", "Se", "Cd", "Se", "Cd", "Se", "Cd", "Se", "Cd", "Se", "Cd", "Se", "Cd", "Se", "Cd", "Se", "Zn", "Se", "Cd", "Se", "Zn", "Se", "Zn", "Se", "Cd", "Se", "Zn", "Se", "Cd", "Se", "Cd", "Se", "Zn", "Se", "Cd", "Se", "Cd", "Se", "Cd", "Se", "Cd", "Se", "Cd", "Se", "Cd", "Se", "Cd", "Se"], "positions_A": [[8.629, 12.455, 1.047], [8.622, 1.846, 3.319], [2.185, 3.313, 3.32], [2.142, 4.625, 1.037], [8.491, 12.224, 5.455], [8.517, 1.728, 7.627], [2.266, 3.159, 7.68], [2.192, 4.847, 5.456], [8.633, 6.163, 1.163], [8.527, 7.726, 3.304], [2.173, 9.298, 3.306], [2.236, 10.868, 1.032], [8.593, 6.248, 5.514], [8.63, 7.793, 7.668], [2.272, 9.181, 7.734], [2.193, 10.753, 5.648], [4.311, 0.2, 1.14], [4.329, 1.769, 3.27], [6.446, 3.334, 3.361], [6.49, 4.663, 1.106], [4.444, 0.149, 5.574], [4.444, 1.662, 7.749], [6.367, 3.191, 7.729], [6.41, 4.751, 5.594], [4.319, 6.129, 1.135], [4.408, 7.683, 3.3], [6.435, 9.343, 3.425], [6.39, 10.831, 1.237], [4.332, 6.372, 5.603], [4.335, 7.78, 7.672], [6.377, 9.244, 7.641], [6.416, 10.613, 5.551], [8.614, 12.357, 9.872], [8.626, 1.85, 12.083], [2.201, 3.322, 12.07], [2.181, 4.852, 9.91], [8.491, 12.331, 14.28], [8.529, 1.545, 16.648], [2.247, 3.017, 16.409], [2.188, 4.812, 14.251], [8.588, 6.265, 9.811], [8.523, 7.717, 12.017], [2.188, 9.275, 12.09], [2.294, 10.841, 9.785], [8.593, 6.238, 14.212], [8.62, 7.789, 16.33], [2.243, 9.191, 16.404], [2.179, 10.831, 14.379], [4.375, 0.237, 9.764], [4.331, 1.755, 11.946], [6.435, 3.33, 12.069], [6.44, 4.757, 9.84], [4.448, 0.199, 14.277], [4.438, 1.558, 16.53], [6.389, 3.061, 16.481], [6.431, 4.695, 14.357], [4.355, 6.362, 9.741], [4.426, 7.671, 12.049], [6.435, 9.322, 12.126], [6.367, 10.737, 9.869], [4.346, 6.341, 14.331], [4.337, 7.844, 16.302], [6.399, 9.256, 16.218], [6.438, 10.691, 14.192], [0.018, 11.969, 18.522], [0.006, 1.144, 20.589], [2.148, 2.739, 20.552], [2.21, 4.54, 18.588], [0.04, 12.045, 22.665], [0.128, 1.276, 24.69], [2.155, 2.776, 24.716], [2.162, 4.26, 22.733], [-0.01, 6.023, 18.439], [0.127, 7.64, 20.568], [2.152, 9.098, 20.502], [2.211, 10.612, 18.485], [0.054, 5.909, 22.603], [8.639, 7.522, 24.699], [2.148, 9.065, 24.668], [2.042, 10.576, 22.49], [4.335, 12.115, 18.347], [4.323, 1.228, 20.418], [6.501, 2.731, 20.476], [6.406, 4.51, 18.484], [4.282, 12.009, 22.64], [4.21, 1.36, 24.786], [6.509, 2.771, 24.655], [6.489, 4.397, 22.544], [4.308, 6.221, 18.363], [4.204, 7.689, 20.591], [6.502, 9.069, 20.481], [6.445, 10.666, 18.304], [4.277, 5.898, 22.583], [4.322, 7.545, 24.668], [6.493, 9.072, 24.679], [6.601, 10.695, 22.591], [0.034, 12.041, 26.714], [0.002, 1.18, 28.773], [2.148, 2.748, 28.783], [2.154, 4.317, 26.652], [0.04, 12.017, 30.824], [0.123, 1.483, 32.687], [2.156, 2.962, 32.97], [2.183, 4.338, 30.911], [0.038, 5.927, 26.798], [0.133, 7.649, 28.826], [2.15, 9.122, 28.739], [2.165, 10.669, 26.797], [0.059, 5.943, 30.884], [8.64, 7.49, 33.064], [2.162, 9.064, 32.956], [2.049, 10.55, 30.746], [4.287, 12.055, 26.741], [4.33, 1.252, 28.743], [6.505, 2.762, 28.749], [6.477, 4.448, 26.718], [4.291, 11.99, 30.947], [4.223, 1.499, 33.006], [6.508, 2.954, 32.932], [6.486, 4.485, 30.76], [4.273, 5.95, 26.782], [4.204, 7.691, 28.819], [6.508, 9.109, 28.787], [6.478, 10.788, 26.712], [4.286, 5.959, 30.853], [4.326, 7.487, 33.04], [6.486, 9.079, 33.109], [6.608, 10.657, 30.953]]}, "run_times": ["r²SCAN+rVV10 relaxation of a strained layer in VASP, 2 runs (32 atoms): 1,873 to 3,412 s each on 16 vCPUs (AMD EPYC).", "r²SCAN and HSE06 levels of a strained layer in VASP, 2 runs (32 atoms): 2,180 to 2,186 s each on 16 vCPUs (AMD EPYC).", "r²SCAN levels of a strained layer, without and with spin–orbit coupling, in VASP, 2 runs (32 atoms): 1,043 to 1,339 s each on 16 vCPUs (AMD EPYC).", "r²SCAN relaxation of the superlattice in VASP (128 atoms): 4,987 s on 60 vCPUs (AMD EPYC)."]}